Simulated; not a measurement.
{"material": "amorphous SiO₂/largely crystalline HfO₂ with an oxide layer of 75% Ti and 25% V", "family": "dipole layers between amorphous silica and largely crystalline hafnia", "design": {"dopant": "V", "codopant": "Ti", "share": 75}, "added_cations_1e14_per_cm2": {"Ti": 5.44, "V": 1.81}, "method": "Learned potentials made this structure. NEP89 quenched the two films, and PET-MAD relaxed them, and then, with every mass set to 25 u, melted the middle of the stack at 5000 K, held it at 3200 K for 4.5 ps, cooled it to 1400 K in 9 ps and then to 100 K, and relaxed it. r²SCAN at 500 eV (PAW, Γ point, dipole correction) then relaxed it for up to 12 steps, towards 0.12 eV/Å. Atoms tagged 0 stayed where the potentials put them, and those tagged 2 moved as one body. The undoped stacks' and crystalline oxides' values were calculated beforehand in the DFT code, with the same PAW files. A threshold shift is the vacuum step of a blank, which is the same stack with a layer of HfO₂, less this stack's.", "check_against_measurements": "This method missed its check: for six elements, differences between mean shifts were 0.32 V off, where 0.25 was allowed and predicting no change gives 0.44. That supports a large change's direction, and not its size. The other quantities are unchecked. Measured with Ti alone, in other stacks: about +0.25 V for 1 nm of its oxide (Maeng et al., Applied Physics Letters 96, 082905, 2010). No measured shift was compared for V.", "limits": "There is no silicon channel, gate metal or fixed charge, and the layer was put at the interface by hand. The potentials have no explicit long-range electrostatics. PET-MAD's energies favour large dipoles more than r²SCAN's do, so it probably exaggerates differences between layers. The slab's free faces can set its gap. The melt's height is fixed by an assumed volume for each oxide, which the added thickness mostly repeats.", "note": "This is one small glass. Its step scatters from glass to glass by 0.6 to 1.2 V, depending on the layer, so only the mean of many is a prediction. A state's shares are as the DFT code divides it among the atoms, and another division would give other shares.", "zero_of_the_shifts": "The blank only adds HfO₂ to HfO₂, which should shift nothing, yet its vacuum step lies 0.26 ± 0.05 V from that of the stack with no layer, for an unknown cause. So the zero of these shifts is unsure by about that much, and those from the blank were mostly more negative than the measured ones. This layer's mean shift is negative from the blank and positive from the stack with no layer, so the calculation doesn't show which way it moves a threshold.", "threshold_shift_of_all_cells_V": {"mean": -0.18, "standard_error": 0.066, "cells": 126, "mean_from_the_stack_with_no_layer": 0.095}, "r2SCAN": {"vacuum_step_hafnia_less_silica_eV": -1.78, "slab_gap_eV": 2.68, "highest_filled_state_shares": {"Si": 0.01, "O": 0.94, "Hf": 0.03, "Ti": 0.02, "V": 0.01}, "lowest_empty_state_shares": {"Si": 0.0, "O": 0.27, "Hf": 0.03, "Ti": 0.01, "V": 0.69}, "threshold_shift_V": 0.002, "largest_force_left_eV_per_angstrom": 0.1, "dopants": {"Ti": {"effective_coordination_number": 4.15, "oxygen_bond_angstrom": 1.854, "share_of_its_oxygens_on_Si": 0.25, "share_of_its_oxygens_on_Hf": 0.54}, "V": {"effective_coordination_number": 3.71, "oxygen_bond_angstrom": 1.711, "share_of_its_oxygens_on_Si": 0.0, "share_of_its_oxygens_on_Hf": 0.75}}, "Si_O_Si_bridges": 43, "oxygens_on_one_Si": 10, "O_O_bonds": 0}, "structure_from_the_learned_potentials": {"cell_angstrom": [10.5, 10.5, 29.0], "elements": "Si O O Si O O O O O O O O O O Si O O O O Si O Si O Si O O O Si O O Si O Si Si O O O O O Si O O Si Si Si Si Si O O O O O O Si Si O O O Si Si Si Si O O O O O O Si Si O O O O O Hf O O Hf Hf O O O Hf Hf O Hf O Hf O O Hf O O O O O O O O O O Hf Hf O Hf O Hf Hf Hf O O Hf O O O O O O O O Hf O O O O O O Hf O O Hf O Hf Hf O Hf O Hf Hf Hf O O O O Ti V Ti Ti O O V Ti O O O O O O O Ti O O O O O O O Ti", "tags": "0110000011001011011111110101001001100110111010111110011011000011000001101222211212122212221112222212212111211111211122111211212112221111222121221111111111111111111111111", "positions_angstrom": [[5.218, 5.362, 7.843], [1.336, 4.855, 14.294], [5.891, 2.791, 9.569], [4.324, 3.213, 5.954], [1.137, 1.319, 5.77], [6.629, 0.207, 5.972], [0.399, 10.289, 7.924], [4.559, 6.758, 7.284], [10.121, 6.814, 11.715], [2.437, 1.249, 12.181], [2.836, 3.386, 5.312], [2.194, 7.564, 6.5], [8.581, 6.062, 9.79], [7.838, 1.337, 8.089], [1.498, 3.517, 9.087], [0.188, 4.4, 9.42], [4.456, 1.588, 6.083], [0.746, 8.442, 10.025], [8.833, 9.362, 9.076], [1.675, 0.008, 16.31], [8.023, 8.446, 11.205], [4.632, 9.677, 9.289], [4.071, 10.321, 10.68], [5.59, 4.16, 10.47], [0.028, 6.51, 5.351], [1.232, 8.528, 12.78], [10.154, 7.907, 7.505], [8.584, 6.912, 11.211], [5.563, 3.87, 5.078], [4.366, 4.037, 7.376], [1.388, 2.334, 11.624], [4.326, 9.26, 6.131], [7.028, 4.199, 5.78], [9.195, 4.789, 8.954], [2.008, 9.105, 18.594], [3.38, 8.829, 8.496], [7.637, 2.713, 5.988], [6.08, 8.985, 9.67], [5.604, 5.391, 9.408], [1.472, 2.885, 6.048], [2.23, 6.499, 11.315], [7.212, 10.176, 20.177], [7.58, 9.557, 10.08], [0.607, 7.782, 6.181], [2.752, 4.966, 11.096], [0.201, 0.11, 6.302], [1.008, 7.6, 11.452], [6.747, 3.85, 11.647], [10.444, 2.008, 12.19], [7.395, 1.617, 12.946], [5.292, 8.67, 14.672], [1.792, 2.91, 7.64], [9.182, 0.542, 5.991], [6.2, 2.63, 12.654], [7.379, 2.083, 9.419], [9.522, 5.233, 7.401], [2.67, 4.565, 9.51], [1.454, 2.195, 10.009], [10.381, 8.952, 8.737], [7.81, 1.194, 6.488], [5.103, 0.162, 6.524], [3.623, 8.076, 7.07], [8.336, 3.438, 9.34], [7.441, 0.705, 10.396], [5.194, 0.178, 8.132], [0.514, 9.245, 5.467], [6.644, 5.122, 7.075], [0.252, 3.848, 5.575], [9.777, 5.136, 5.814], [3.941, 0.742, 12.032], [1.868, 3.878, 11.917], [8.309, 4.967, 5.092], [0.204, 4.437, 20.332], [5.466, 8.439, 22.098], [5.467, 5.72, 21.913], [1.97, 6.975, 23.495], [1.968, 5.721, 21.913], [5.223, 4.743, 17.951], [9.084, 0.602, 19.722], [5.464, 1.719, 23.486], [5.792, 2.107, 19.072], [3.714, 0.426, 23.851], [4.305, 7.623, 16.999], [7.215, 9.557, 22.383], [0.216, 4.312, 22.401], [1.964, 3.194, 22.104], [3.977, 3.101, 18.443], [7.213, 2.867, 23.921], [8.963, 1.72, 23.489], [8.966, 3.198, 22.108], [3.302, 10.29, 16.24], [0.087, 3.086, 18.209], [7.247, 4.876, 20.227], [7.215, 8.121, 23.917], [1.96, 0.471, 21.9], [8.97, 5.726, 21.919], [8.963, 0.472, 21.9], [1.968, 8.442, 22.097], [0.079, 9.691, 20.16], [0.214, 2.866, 23.922], [5.464, 0.469, 21.899], [4.448, 5.714, 15.177], [3.716, 4.309, 22.393], [1.864, 0.37, 19.666], [1.337, 0.985, 17.602], [3.931, 8.442, 18.71], [3.718, 8.123, 23.916], [1.967, 5.436, 19.803], [7.199, 8.772, 18.507], [0.048, 8.46, 18.288], [5.414, 9.916, 18.379], [3.74, 9.767, 20.333], [5.467, 6.973, 23.496], [3.47, 1.54, 19.581], [0.587, 6.756, 19.242], [3.841, 4.342, 20.262], [7.213, 0.425, 23.856], [3.719, 5.678, 23.868], [7.118, 7.948, 16.651], [9.595, 10.232, 13.165], [9.251, 3.553, 13.697], [3.717, 9.558, 22.379], [9.634, 7.121, 16.983], [0.275, 3.333, 16.205], [7.217, 5.678, 23.873], [8.766, 1.904, 18.177], [8.967, 8.444, 22.105], [0.299, 1.746, 19.835], [9.104, 5.682, 19.73], [5.466, 3.194, 22.102], [0.224, 5.679, 23.876], [1.963, 1.719, 23.488], [7.265, 3.388, 16.169], [5.431, 5.652, 19.764], [5.372, 4.144, 15.914], [8.97, 1.35, 15.263], [0.218, 9.56, 22.381], [0.211, 0.425, 23.857], [8.969, 6.976, 23.502], [7.703, 4.872, 13.737], [7.216, 4.312, 22.398], [0.756, 9.114, 16.368], [3.714, 2.867, 23.917], [0.221, 8.122, 23.915], [7.713, 6.192, 12.352], [0.276, 9.378, 14.144], [10.469, 4.312, 14.852], [7.749, 1.724, 16.498], [5.378, 7.188, 15.657], [4.126, 2.789, 16.509], [8.619, 7.569, 19.298], [8.541, 7.169, 15.757], [9.155, 1.486, 13.419], [9.336, 4.586, 18.158], [9.17, 8.294, 14.725], [6.943, 6.004, 15.232], [4.933, 2.029, 11.899], [5.865, 7.526, 19.352], [3.488, 6.756, 19.665], [8.952, 9.826, 18.121], [4.832, 10.33, 15.195], [2.027, 3.942, 18.411], [1.194, 0.375, 14.776], [5.97, 3.595, 13.946], [4.382, 0.223, 13.489], [4.324, 4.631, 11.405], [9.289, 5.669, 14.912], [6.282, 0.683, 15.96], [5.296, 0.613, 19.832]]}, "structure_after_r2SCAN": {"cell_angstrom": [10.5, 10.5, 29.0], "elements": "Si O O Si O O O O O O O O O O Si O O O O Si O Si O Si O O O Si O O Si O Si Si O O O O O Si O O Si Si Si Si Si O O O O O O Si Si O O O Si Si Si Si O O O O O O Si Si O O O O O Hf O O Hf Hf O O O Hf Hf O Hf O Hf O O Hf O O O O O O O O O O Hf Hf O Hf O Hf Hf Hf O O Hf O O O O O O O O Hf O O O O O O Hf O O Hf O Hf Hf O Hf O Hf Hf Hf O O O O Ti V Ti Ti O O V Ti O O O O O O O Ti O O O O O O O Ti", "tags": "0110000011001011011111110101001001100110111010111110011011000011000001101222211212122212221112222212212111211111211122111211212112221111222121221111111111111111111111111", "positions_angstrom": [[5.218, 5.362, 7.843], [1.146, 4.489, 14.284], [5.885, 2.757, 9.586], [4.324, 3.213, 5.954], [1.137, 1.319, 5.77], [6.629, 0.207, 5.972], [0.399, 10.289, 7.924], [4.559, 6.758, 7.284], [10.058, 6.747, 11.687], [2.359, 1.127, 12.168], [2.836, 3.386, 5.312], [2.194, 7.564, 6.5], [8.546, 6.057, 9.739], [7.838, 1.337, 8.089], [1.464, 3.463, 9.103], [0.186, 4.404, 9.421], [4.456, 1.588, 6.083], [0.727, 8.399, 10.029], [8.838, 9.358, 9.081], [1.541, -0.293, 16.32], [7.99, 8.41, 11.188], [4.633, 9.663, 9.274], [4.046, 10.258, 10.668], [5.565, 4.116, 10.486], [0.028, 6.51, 5.351], [1.179, 8.394, 12.793], [10.154, 7.907, 7.505], [8.527, 6.873, 11.171], [5.563, 3.87, 5.078], [4.366, 4.037, 7.376], [1.322, 2.246, 11.646], [4.326, 9.26, 6.131], [7.028, 4.199, 5.78], [9.192, 4.779, 8.945], [1.878, 8.762, 18.623], [3.38, 8.829, 8.496], [7.637, 2.713, 5.988], [6.081, 8.976, 9.647], [5.588, 5.347, 9.42], [1.472, 2.885, 6.048], [2.169, 6.401, 11.305], [7.08, 9.786, 20.215], [7.577, 9.54, 10.072], [0.607, 7.782, 6.181], [2.734, 4.877, 11.124], [0.201, 0.11, 6.302], [0.957, 7.513, 11.433], [6.695, 3.738, 11.699], [10.396, 1.932, 12.279], [7.287, 1.407, 12.925], [5.056, 8.357, 14.612], [1.792, 2.91, 7.64], [9.182, 0.542, 5.991], [6.133, 2.472, 12.664], [7.382, 2.068, 9.422], [9.522, 5.233, 7.401], [2.68, 4.444, 9.551], [1.32, 2.141, 10.022], [10.381, 8.952, 8.737], [7.81, 1.194, 6.488], [5.103, 0.162, 6.524], [3.623, 8.076, 7.07], [8.328, 3.435, 9.363], [7.454, 0.689, 10.389], [5.194, 0.178, 8.132], [0.514, 9.245, 5.467], [6.644, 5.122, 7.075], [0.252, 3.848, 5.575], [9.777, 5.136, 5.814], [3.869, 0.639, 12.03], [1.876, 3.766, 11.939], [8.309, 4.967, 5.092], [0.063, 4.072, 20.367], [5.324, 8.065, 22.133], [5.325, 5.346, 21.948], [1.827, 6.6, 23.53], [1.826, 5.347, 21.948], [5.078, 4.386, 17.986], [8.947, 0.226, 19.75], [5.322, 1.345, 23.522], [5.638, 1.743, 19.112], [3.572, 0.052, 23.886], [4.137, 7.354, 17.002], [7.073, 9.183, 22.418], [0.074, 3.938, 22.436], [1.821, 2.82, 22.14], [3.827, 2.735, 18.456], [7.07, 2.492, 23.956], [8.821, 1.345, 23.524], [8.823, 2.823, 22.143], [3.165, 10.012, 16.204], [-0.063, 2.717, 18.214], [7.107, 4.498, 20.264], [7.073, 7.747, 23.952], [1.817, 0.096, 21.935], [8.828, 5.351, 21.954], [8.82, 0.098, 21.935], [1.826, 8.067, 22.132], [-0.06, 9.317, 20.188], [0.071, 2.492, 23.957], [5.322, 0.094, 21.934], [4.333, 5.401, 15.218], [3.573, 3.935, 22.428], [1.717, 0.013, 19.698], [1.211, 0.667, 17.625], [3.793, 8.065, 18.763], [3.575, 7.748, 23.951], [1.82, 5.06, 19.829], [7.063, 8.4, 18.55], [-0.077, 8.099, 18.289], [5.276, 9.553, 18.426], [3.603, 9.399, 20.372], [5.324, 6.599, 23.531], [3.326, 1.17, 19.594], [0.463, 6.373, 19.21], [3.698, 3.953, 20.288], [7.07, 0.05, 23.891], [3.577, 5.304, 23.903], [6.94, 7.674, 16.653], [9.521, 10.056, 13.073], [9.016, 3.337, 13.779], [3.574, 9.183, 22.414], [9.459, 6.82, 16.96], [0.074, 3.048, 16.215], [7.075, 5.304, 23.908], [8.643, 1.516, 18.188], [8.825, 8.07, 22.14], [0.151, 1.376, 19.859], [8.96, 5.306, 19.76], [5.324, 2.819, 22.137], [0.082, 5.304, 23.912], [1.82, 1.345, 23.523], [7.098, 3.001, 16.307], [5.291, 5.27, 19.802], [5.265, 3.816, 15.954], [8.838, 1.044, 15.241], [0.075, 9.185, 22.416], [0.069, 0.05, 23.892], [8.827, 6.602, 23.537], [7.58, 4.769, 13.632], [7.073, 3.937, 22.434], [0.636, 8.818, 16.387], [3.571, 2.493, 23.952], [0.078, 7.748, 23.95], [7.626, 6.119, 12.269], [0.129, 9.179, 14.118], [10.259, 4.081, 14.9], [7.615, 1.346, 16.517], [5.206, 6.912, 15.656], [4.01, 2.462, 16.514], [8.486, 7.187, 19.312], [8.381, 6.966, 15.723], [9.051, 1.294, 13.42], [9.184, 4.216, 18.189], [8.98, 8.167, 14.752], [6.832, 5.778, 15.2], [4.839, 1.945, 11.909], [5.725, 7.136, 19.356], [3.351, 6.369, 19.691], [8.819, 9.453, 18.157], [4.688, 10.035, 15.159], [1.882, 3.576, 18.43], [1.033, 0.136, 14.81], [5.932, 3.402, 13.98], [4.322, 0.058, 13.461], [4.321, 4.605, 11.439], [9.188, 5.546, 14.789], [6.154, 0.304, 15.979], [5.149, 0.239, 19.865]]}, "run_times": ["melt and quench of 2 cells with the learned potential PET-MAD, 64 runs (169 atoms): 1,965 to 6,290 s each on 4 vCPUs (AMD EPYC, Intel Xeon).", "r²SCAN relaxation, 128 runs (169 atoms): 113 to 1,026 s each on 16 vCPUs (AMD EPYC, Intel Xeon).", "HSE06 single point, 4 runs (169 atoms): 698 to 1,092 s each on 16 vCPUs (AMD EPYC, Intel Xeon)."]}